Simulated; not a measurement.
{"series": "Capture at the levels of Os_Al in α-Al₂O₃", "what_changes": "the charge", "about": "These values are gathered from the members' own records, and the series may have further members that aren't given here. A pair of members is compared in the methods that have both. The methods disagree on it if two put it in opposite orders, each by more than any stated margin, and it's otherwise too close to tell if one is within that margin. Signs are counted likewise. A percentage is null where the mean size is within the margin. Agreement between methods doesn't show that they're right.", "quantities": [{"quantity": "the level above the valence band, in eV", "methods_and_checks": ["DFT, in supercells of 120 to 224 sites, with the screened hybrid HSE06, r²SCAN with 1/ε∞ of exact exchange (DD-r²SCAN), the middle-range hybrid HISS and plain r²SCAN. Each has its own band edges and its own curves, along the line between the two charges' minima. A small v is a vacancy. HSE06's levels passed their lab check, missing 55 measured ones, mostly in Si, Ge and GaN, by 0.13 eV on average (10% of the gap), while HISS's and r²SCAN's failed it. HSE06's differences within a host missed by 0.14 eV, nearly their own mean size, its only three in oxides were about 0.4 eV too shallow, and no gate oxide or silicon nitride was checked."], "members": [{"member": "(+3/+2)", "note": "It's outside the gap in r²SCAN.", "DD-r²SCAN": 0.72, "HISS": 0.35, "r²SCAN": -0.29}, {"member": "(+2/+1)", "HSE06": 2.26, "DD-r²SCAN": 3.17, "HISS": 2.68, "r²SCAN": 1.68}, {"member": "(+1/0)", "HSE06": 3.51, "DD-r²SCAN": 4.5, "HISS": 4.06, "r²SCAN": 2.85}, {"member": "(0/-1)", "HSE06": 4.94, "DD-r²SCAN": 6.01, "HISS": 5.62, "r²SCAN": 4.21}, {"member": "(-2/-3)", "note": "-2 is never the stable charge. Its own record has further notes.", "HSE06": 7.04, "DD-r²SCAN": 8.46, "HISS": 8.0, "r²SCAN": 6.21}]}, {"quantity": "the mean of the two charges' relaxation energies, in eV", "methods_and_checks": ["DFT, in supercells of 120 to 224 sites, with the screened hybrid HSE06, r²SCAN with 1/ε∞ of exact exchange (DD-r²SCAN), the middle-range hybrid HISS and plain r²SCAN. Each has its own band edges and its own curves, along the line between the two charges' minima. A small v is a vacancy. These missed their lab check: 20 in HSE06, mostly in GaN, were too large by 0.17 eV on average (53% of their mean), as an offset and not a factor, though changes within a host were good to 28%."], "members": [{"member": "(+3/+2)", "note": "r²SCAN's rests on an extended curve.", "DD-r²SCAN": 1.16, "HISS": 1.17, "r²SCAN": 0.87}, {"member": "(+2/+1)", "HSE06": 1.05, "DD-r²SCAN": 1.12, "HISS": 1.12}, {"member": "(+1/0)", "HSE06": 1.04, "HISS": 1.11, "r²SCAN": 1.01}, {"member": "(0/-1)", "HSE06": 1.12, "DD-r²SCAN": 1.17, "HISS": 1.17}, {"member": "(-2/-3)", "note": "-2 is never the stable charge. Its own record has further notes. HSE06's and r²SCAN's rest on an extended curve.", "HSE06": 2.76, "DD-r²SCAN": 3.05, "HISS": 3.07, "r²SCAN": 2.72}]}, {"quantity": "the classical barrier to capturing an electron, in eV, where the level is in the gap and the curves give one under 2.5", "methods_and_checks": ["DFT, in supercells of 120 to 224 sites, with the screened hybrid HSE06, r²SCAN with 1/ε∞ of exact exchange (DD-r²SCAN), the middle-range hybrid HISS and plain r²SCAN. Each has its own band edges and its own curves, along the line between the two charges' minima. A small v is a vacancy. These missed their lab check: half of 16 in HSE06 were 0.12 to 2.3 eV where the measured activation energy is under 0.09, so a high one doesn't show that the real capture is slow."], "members": [{"member": "(+3/+2)", "note": "HSE06's is over 2.5."}, {"member": "(+2/+1)", "note": "HSE06's is over 2.5."}, {"member": "(+1/0)", "note": "HSE06's is over 2.5."}, {"member": "(0/-1)"}, {"member": "(-2/-3)", "note": "-2 is never the stable charge. Its own record has further notes."}]}, {"quantity": "the classical barrier to capturing a hole, in eV, where the level is in the gap and the curves give one under 2.5", "methods_and_checks": ["DFT, in supercells of 120 to 224 sites, with the screened hybrid HSE06, r²SCAN with 1/ε∞ of exact exchange (DD-r²SCAN), the middle-range hybrid HISS and plain r²SCAN. Each has its own band edges and its own curves, along the line between the two charges' minima. A small v is a vacancy. These missed their lab check: half of 16 in HSE06 were 0.12 to 2.3 eV where the measured activation energy is under 0.09, so a high one doesn't show that the real capture is slow."], "members": [{"member": "(+3/+2)", "DD-r²SCAN": 0.04}, {"member": "(+2/+1)"}, {"member": "(+1/0)", "note": "HSE06's, HISS's and r²SCAN's rest on an extended curve."}, {"member": "(0/-1)", "note": "HSE06's is over 2.5. r²SCAN's rests on an extended curve."}, {"member": "(-2/-3)", "note": "-2 is never the stable charge. Its own record has further notes. HSE06's is over 2.5."}]}]}